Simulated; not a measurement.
{"formula": "RbK2PuO5", "space_group": "Immm", "property": "orbital make-up of the electronic states", "method": {"name": "r²SCAN+U (U = 1 eV on Pu), with Löwdin's projections of the states", "program": "dft", "known_error": "We haven't tested it with a U on an f shell, and without a U another choice of orbitals often changes a share by 10 to 60% of itself, and typically moves a centre by 0.1 eV, or by 0.3 for an early metal's d and 0.7 for a metal's p."}, "notes": ["The DFT code projects the states on free atoms' orbitals, made orthogonal by Löwdin's method, and our own script averages over energy, so counts and shares are approximate.", "A shell's centre is the mean energy of the middle 80% of its filled states, over all its element's atoms, and its marks are the means around their 10% and 90% points. Its count includes its share of the bonds, so a formally empty shell has one too.", "What a shell has below the lowest energy that is counted, as in the 2s bands of N, O and F, is left out, so its count can be short.", "Energies are from the valence-band top, and states are counted down to −12 eV, or −17 for Rb 4p and K 3p. A shell may have gaps between its marks, so its centre is a mean and needn't be a level. Weight in a distant band can pull a mark far out, and the centre too.", "The U lowers the filled states of the shell that it acts on and raises the empty ones, so these figures depend on its size.", "In reality the 5f states of Pu are much changed by spin–orbit coupling and by correlation, which are left out, so their figures are only a rough guide.", "The shares of the highest filled and the lowest empty state are means over any states that are degenerate with them. Those within 0.3 eV can differ, since a flatter band nearby can outweigh that state.", "The rest of the states lies in shells that aren't named, such as most elements' outer s, or in no orbital, as between the atoms. Most metals' empty p shells aren't projected on, so their neighbours' counts and shares take in part of that weight.", "The d shell of Pu is wide enough to take in part of the neighbours' states, so its weight in the filled states can be too high.", "These states are calculated without spin–orbit coupling, which would split Rb 4p.", "The remaining notes are on the crystal's structure and ground state.", "With spin–orbit coupling a gap in r²SCAN+U is usually too narrow, so it needn't be nearer the real one than the gap without.", "r²SCAN+U can choose the wrong magnetic order, or give one to a crystal that really has none."], "caution": "The crystal's structure or ground state is in some doubt; see the notes after the results.", "values": {"filled_shells": {"Rb 4p": {"electrons_per_atom": 5.9, "centre_eV": -9.5, "lower_mark_eV": -9.7, "upper_mark_eV": -9.4}, "K 3p": {"electrons_per_atom": 6.0, "centre_eV": -12.13, "lower_mark_eV": -12.3, "upper_mark_eV": -12.0}, "Pu 6d": {"electrons_per_atom": 1.7, "centre_eV": -3.04, "lower_mark_eV": -3.8, "upper_mark_eV": -2.3}, "Pu 5f": {"electrons_per_atom": 4.8, "centre_eV": -1.76, "lower_mark_eV": -2.8, "upper_mark_eV": -0.7}, "O 2p": {"electrons_per_atom": 4.6, "centre_eV": -1.88, "lower_mark_eV": -3.3, "upper_mark_eV": -0.3}}, "shares_within_0.3_eV_of_the_valence_band_top_percent": {"O 2p": 83, "Pu 5f": 8, "the rest": 8}, "shares_within_0.3_eV_of_the_conduction_band_bottom_percent": {"Pu 5f": 76, "O 2p": 19, "the rest": 5}, "shares_of_the_highest_filled_state_percent": {"O 2p": 79, "Pu 5f": 11, "the rest": 10}, "shares_of_the_lowest_empty_state_percent": {"Pu 5f": 80, "O 2p": 16, "the rest": 4}}, "structure": {"cell": {"a": 4.32, "b": 6.281, "c": 12.183}, "sites": [["Rb", "2a", 0, 0, 0], ["K", "4j", 0.5, 0, 0.2759], ["Pu", "2c", 0.5, 0.5, 0], ["O", "2d", 0.5, 0, 0.5], ["O", "8l", 0, 0.2148, 0.3867]], "relaxed_in": "r²SCAN+U (U = 1 eV on Pu)", "starting_structure": "a calculated one from the Alexandria database"}, "ground_state": {"method": "r²SCAN+U", "program": "dft", "energy_above_hull_meV_per_atom": 0, "magnetic_order": "antiferromagnetic"}, "notes_on_the_results": {"notes": ["The highest energy at which Rb 4p holds most of the states is −9.33 eV, and the next band begins 5.60 eV above that. The highest energy at which K 3p holds most of the states is −11.88 eV, and the next band begins 2.20 eV above that.", "The remaining notes are on the crystal's structure and ground state.", "The ground state's moments on plutonium are the spins alone, without the orbital moments that spin–orbit coupling brings. The real moments on plutonium, and their order, may be quite different, or they may vanish.", "The electrons with a U may settle in several states, and this is the lowest that a search found in this cell."]}, "run_times": {"this_property": ["r²SCAN+U single point with density of states (18 atoms, 4×4×4 k-mesh, 648-point k-mesh for the density of states, spin-polarised): 81 s on 16 vCPUs (Intel Xeon)."]}}